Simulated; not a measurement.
{"formula": "Tl3La2ScS6", "space_group": "C2/m", "property": "orbital make-up of the electronic states", "method": {"name": "r²SCAN+rVV10, with Löwdin's projections of the states", "program": "our DFT code", "known_error": "In our tests on 61 crystals, our DFT code and VASP agreed within 0.05 eV on a centre and 1 point on a share nine times in ten, but another choice of orbitals often changes a share by 10 to 60% of itself, and typically moves a centre by 0.1 eV, or by 0.3 for an early metal's d and 0.7 for a metal's p."}, "notes": ["Our DFT code projects the states on free atoms' orbitals, made orthogonal by Löwdin's method, and our own script averages over energy, so counts and shares are approximate.", "A shell's centre is the mean energy of the middle 80% of its filled states, over all its element's atoms, and its marks are the means around their 10% and 90% points. Its count includes its share of the bonds, so a formally empty shell has one too.", "Energies are from the valence-band top, and states are counted down to −12 eV, or −17 for Tl 6s, Tl 6p, La 5d, Sc 3d and S 3p. A shell may have gaps between its marks, so its centre is a mean and needn't be a level. Weight in a distant band can pull a mark far out, and the centre too.", "The shares of the highest filled and the lowest empty state are means over any states that are degenerate with them. Those within 0.3 eV can differ, since a flatter band nearby can outweigh that state.", "The rest of the states lies in shells that aren't named, such as most elements' outer s, or in no orbital, as between the atoms. Most metals' empty p shells aren't projected on, so their neighbours' counts and shares take in part of that weight.", "The d shells of La and Sc are wide enough to take in part of the neighbours' states, so their weight in the filled states can be too high.", "The f shell of La is empty in the free atom, so its count is mixed in from other states, and its weight in the filled states depends much on the projection.", "r²SCAN puts the empty f levels of La too low, so their share of the lowest empty states can be too high.", "These states are calculated without spin–orbit coupling, which would split Tl 6p.", "The remaining notes are on the crystal's structure and ground state.", "The gap in r²SCAN+rVV10 is typically 20 to 30% too narrow, by our tests."], "values": {"filled_shells": {"Tl 6s": {"electrons_per_atom": 1.9, "centre_eV": -4.48, "lower_mark_eV": -6.0, "upper_mark_eV": -1.1}, "Tl 6p": {"electrons_per_atom": 0.9, "centre_eV": null, "lower_mark_eV": null, "upper_mark_eV": -1.9}, "La 5d": {"electrons_per_atom": 1.7, "centre_eV": null, "lower_mark_eV": null, "upper_mark_eV": -1.5}, "La 4f": {"electrons_per_atom": 0.2, "centre_eV": -1.79, "lower_mark_eV": -4.2, "upper_mark_eV": -0.9}, "Sc 3d": {"electrons_per_atom": 1.6, "centre_eV": null, "lower_mark_eV": null, "upper_mark_eV": -1.4}, "S 3p": {"electrons_per_atom": 4.7, "centre_eV": -2.36, "lower_mark_eV": -4.1, "upper_mark_eV": -1.2}}, "shares_within_0.3_eV_of_the_valence_band_top_percent": {"S 3p": 71, "Tl 6s": 20, "La 4f": 5, "Tl 6p": 1, "La 5d": 1, "Sc 3d": 1, "the rest": 2}, "shares_within_0.3_eV_of_the_conduction_band_bottom_percent": {"La 5d": 37, "Sc 3d": 22, "Tl 6p": 16, "S 3p": 10, "La 4f": 5, "the rest": 9}, "shares_of_the_highest_filled_state_percent": {"S 3p": 72, "Tl 6s": 20, "La 4f": 6, "the rest": 2}, "shares_of_the_lowest_empty_state_percent": {"La 5d": 50, "Sc 3d": 16, "Tl 6p": 13, "S 3p": 6, "La 4f": 3, "the rest": 11}}, "structure": {"cell": {"a": 7.111, "b": 12.267, "c": 7.735, "beta": 107.66}, "sites": [["Tl", "2a", 0, 0, 0], ["Tl", "4g", 0, 0.3309, 0], ["La", "4h", 0, 0.1665, 0.5], ["Sc", "2d", 0, 0.5, 0.5], ["S", "4i", 0.2613, 0, 0.7079], ["S", "8j", 0.22, 0.3468, 0.6991]], "relaxed_in": "r²SCAN+rVV10", "starting_structure": "a calculated one from the Alexandria database"}, "ground_state": {"method": "r²SCAN+rVV10", "program": "our DFT code", "energy_above_hull_meV_per_atom": 32, "magnetic_order": "none"}, "notes_on_the_results": {"notes": ["Part of Tl 6p lies far down, among the s bands, which pull its lower mark down to −12.3 eV, and can pull its centre too, which comes out at −4.68 eV, so neither is given as a value.", "Part of La 5d lies far down, among the s bands, which pull its lower mark down to −12.2 eV, and can pull its centre too, which comes out at −3.89 eV, so neither is given as a value.", "Part of Sc 3d lies far down, among the s bands, which pull its lower mark down to −9.0 eV, and can pull its centre too, which comes out at −2.77 eV, so neither is given as a value."]}, "run_times": {"this_property": ["Our DFT code, r²SCAN+rVV10 single point with density of states (12 atoms, 100 k-points, 800-point k-mesh for the density of states): 31 s on 16 vCPUs (AMD EPYC)."]}}